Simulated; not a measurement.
{"material": "Cmcm CsCuO(110) on Fm-3m K₂Te(111)", "family": "junctions of semiconductors and insulators", "design": {"substrate": "K2Te", "film": "CsCuO", "fit": 1}, "method": "One abrupt interface between two stoichiometric slabs in vacuum, at 0 K, with the film strained to the substrate. Indices are on the axes of each space group's standard setting. Each crystal was relaxed beforehand in r²SCAN+rVV10 in VASP. The learned potential PET-MAD ranked its faces and endings, and with D3 chose the arrangement, and but for magnetic metals and some other magnets set the film's thinning and inner displacements and each slab's far face, which DFT holds as they are. r²SCAN+rVV10 in our DFT code (PAW, 480 eV, dipole correction) relaxed up to 6 Å on each side of the interface, and the same atoms of each slab alone, for up to three pairs of endings. The values are those of the pair with the highest work of separation less the cost of its two cuts, which is the potential's less what the bare slabs gain in DFT. Band edges are those of the unstrained bulk crystals in HSE06, plus any spin–orbit shift from r²SCAN in VASP, lined up by the atoms' potentials in each slab's middle, and followed to the interface along any field there.", "check_against_measurements": {"summary": "The valence offsets were compared with published measurements on 103 pairs, whatever face was measured, and the conduction offsets on 40, many of them derived from measured gaps. They were 0.91 and 0.93 eV off (root mean square). Half of the valence offsets were within 0.38 eV, but 19 missed by over 1 eV, and the worst by 3.9 eV. Sorted afterwards, those with a face that is said to be made neutral by a partly filled plane, or with a warning of a field, did no better than predicting no change, and those with a gap of over 6 eV were about 1.2 eV off. The work and the dipole are unchecked. About a fifth of the library was added after this comparison: most of its magnets, ordered alloys and semimetals, every crystal of over 24 atoms, and those with Pr, Nd or a noble gas.", "properties": {"valence offset": {"bar": "missed, with a mean error in a change of 0.92 eV, against a bar of 0.35 and 1.76 for predicting no change", "least_change_taken_as_resolved": "0.95 eV"}, "conduction offset": {"bar": "missed, with a mean error in a change of 0.70 eV, against a bar of 0.35 and 1.42 for predicting no change", "least_change_taken_as_resolved": "0.95 eV"}}}, "known_limit": "Our DFT code often warns that a k-mesh, which is shifted off Γ, lacks the crystal's symmetry. For 107 bulk crystals with that warning, the HSE06 gaps were within 0.1 eV of VASP's. Its effect on the slabs is untested.", "warnings": ["Nothing tests how far the two crystals would react in time, or whether this interface could be grown. Other faces, endings or oxygen contents can give very different values."], "caution": "Some of these results are doubtful; see the notes after them.", "substrate": {"formula": "K2Te", "space_group": "Fm-3m", "lattice_lengths_A": [8.131, 8.131, 8.131], "face": "(111)", "cells_in_the_ending": 1, "outer_planes_before_relaxing": "K, Te at 1.2 Å, K at 2.3 Å", "on_the_relaxed_bare_face": "each element's outermost atom lies at a depth of 0.0 Å for K and 1.1 Å for Te", "hse06_gap_eV": 2.78, "r2scan_rvv10_gap_without_spin_orbit_coupling_eV": 2.53, "spin_orbit_coupling_included": true, "bare_ionisation_energy_eV": 3.86, "bare_electron_affinity_eV": 1.08}, "film": {"formula": "CsCuO", "space_group": "Cmcm", "lattice_lengths_A": [6.007, 10.218, 4.916], "face": "(110)", "cells_in_the_ending": 1, "outer_planes_before_relaxing": "Cs, O at 1.0 Å, Cu₂ at 1.7 Å, O at 2.3 Å", "on_the_relaxed_bare_face": "each element's outermost atom lies at a depth of 0.0 Å for Cs, 0.9 Å for O and 1.6 Å for Cu", "note": "The lattice lengths are the unstrained crystal's, and the bare levels the strained film's.", "hse06_gap_eV": 2.19, "r2scan_rvv10_gap_without_spin_orbit_coupling_eV": 1.18, "spin_orbit_coupling_included": true, "bare_ionisation_energy_eV": 2.42, "bare_electron_affinity_eV": 0.23}, "fit": "2 cells of CsCuO(110) on 2 of K₂Te(111), with [1-10] along [10-1], in 57.3 Å² and 84 atoms; the film is strained by +1.3% and −3.0% in the plane and +1.8% along its normal", "values": {"valence_offset_eV": 0.27, "conduction_offset_eV": -0.33, "work_of_separation_J_per_m2": 0.32, "shortest_distance_across_A": 2.72, "interface_dipole_eV": -1.18, "alignment": "straddling (type I), with the lower conduction edge in CsCuO and the higher valence edge in CsCuO"}, "standard_errors": {}, "definitions": {"valence_offset_eV": "The film's valence edge less the substrate's.", "conduction_offset_eV": "The film's conduction edge less the substrate's.", "work_of_separation_J_per_m2": "The energy to part the interface into two relaxed slabs, with the film still strained.", "shortest_distance_across_A": "The shortest distance between an atom of the substrate and one of the film.", "interface_dipole_eV": "How far joining raises the film's levels against the substrate's, from where a common vacuum level puts them."}, "search": ["the learned potential PET-MAD, with D3's dispersion, relaxed 32 placings, and has a work of separation of 0.33 J/m² for this one", "K₂Te ends, before relaxing and in one cell of its face, in K, Te at 1.2 Å, K at 2.3 Å", "CsCuO ends, before relaxing and in one cell of its face, in Cs, O at 1.0 Å, Cu₂ at 1.7 Å, O at 2.3 Å"], "other_endings": [], "bonding": "shortest distance across 2.72 Å (O–K, the film's atom first); contacts within 1.17 times their covalent radii and 0.7 Å of both atoms' shortest: O–K 3.5 per nm² at 2.72–2.87 Å, Cu–K 3.5 per nm² at 3.54–3.57 Å, Cs–Te 3.5 per nm² at 3.66–3.78 Å", "structure": {"cell_A": [[5.75, 0.0, 0.0], [0.0, 9.959, 0.0], [0.0, 0.0, 56.0]], "symbols": "K Te K K Te K K Te K K Te K K Te K K Te K K Te K K Te K Cs O Cu Cu O Cs Cs O Cu Cu O Cs Cs O Cu Cu O Cs Cs O Cu Cu O Cs Cs O Cu Cu O Cs Cs O Cu Cu O Cs Cs O Cu Cu O Cs Cs O Cu Cu O Cs Cs O Cu Cu O Cs Cs O Cu Cu O Cs", "substrate_atoms": 24, "positions_from_the_learned_potential_A": [[5.75, 3.32, 6.58], [0.0, 0.0, 7.69], [2.88, 1.67, 8.9], [0.0, 0.0, 11.24], [2.87, 1.66, 12.41], [0.0, 3.32, 13.58], [2.87, 1.66, 15.93], [0.0, 3.32, 17.11], [0.0, 0.0, 18.28], [5.75, 3.31, 20.58], [0.18, 0.01, 21.73], [3.53, 1.71, 23.35], [2.87, 8.3, 6.58], [2.87, 4.98, 7.69], [0.01, 6.65, 8.9], [2.87, 4.98, 11.24], [0.0, 6.64, 12.41], [2.87, 8.3, 13.58], [0.0, 6.64, 15.93], [2.87, 8.3, 17.11], [2.87, 4.98, 18.28], [2.91, 8.28, 20.6], [2.75, 4.91, 21.84], [5.2, 6.78, 23.17], [1.42, 1.62, 49.42], [2.99, 4.13, 48.42], [4.14, 0.39, 47.78], [4.14, 2.89, 47.77], [5.29, 1.64, 47.12], [1.11, 4.14, 46.07], [4.25, 1.6, 44.2], [0.14, 4.12, 43.24], [1.23, 0.4, 42.5], [1.23, 2.89, 42.5], [2.32, 1.65, 41.76], [3.96, 4.17, 40.82], [1.3, 1.6, 38.93], [2.93, 4.12, 37.98], [4.03, 0.4, 37.23], [4.03, 2.89, 37.23], [5.12, 1.65, 36.49], [1.0, 4.17, 35.55], [4.09, 1.6, 33.66], [5.73, 4.12, 32.71], [1.07, 0.4, 31.96], [1.07, 2.89, 31.96], [2.17, 1.65, 31.22], [3.8, 4.17, 30.28], [1.17, 1.76, 28.39], [2.83, 4.27, 27.38], [3.91, 0.5, 26.7], [3.89, 3.0, 26.65], [4.93, 1.74, 25.87], [0.93, 4.12, 25.05], [1.42, 6.6, 49.42], [2.99, 9.11, 48.42], [4.14, 5.37, 47.78], [4.14, 7.87, 47.77], [5.29, 6.62, 47.12], [1.11, 9.12, 46.07], [4.25, 6.58, 44.2], [0.14, 9.1, 43.24], [1.23, 5.38, 42.5], [1.23, 7.86, 42.5], [2.32, 6.63, 41.76], [3.96, 9.15, 40.82], [1.3, 6.58, 38.93], [2.93, 9.1, 37.98], [4.03, 5.38, 37.23], [4.03, 7.86, 37.23], [5.12, 6.63, 36.49], [1.0, 9.15, 35.55], [4.09, 6.58, 33.66], [5.73, 9.1, 32.71], [1.07, 5.38, 31.96], [1.07, 7.86, 31.96], [2.17, 6.63, 31.22], [3.8, 9.15, 30.28], [1.22, 6.7, 28.35], [2.9, 9.18, 27.48], [3.96, 5.49, 26.64], [3.98, 7.95, 26.68], [5.07, 6.73, 25.9], [0.96, 9.28, 25.23]], "relaxed_positions_A": [[5.75, 3.32, 6.58], [0.0, 0.0, 7.69], [2.88, 1.67, 8.9], [0.0, 0.0, 11.24], [2.87, 1.66, 12.41], [0.0, 3.32, 13.58], [2.87, 1.66, 15.93], [0.0, 3.32, 17.11], [0.0, 0.0, 18.28], [5.74, 3.32, 20.59], [0.15, 0.01, 21.74], [3.51, 1.74, 23.38], [2.87, 8.3, 6.58], [2.87, 4.98, 7.69], [0.01, 6.65, 8.9], [2.87, 4.98, 11.24], [0.0, 6.64, 12.41], [2.87, 8.3, 13.58], [0.0, 6.64, 15.93], [2.87, 8.3, 17.11], [2.87, 4.98, 18.28], [2.91, 8.29, 20.6], [2.76, 4.93, 21.87], [5.26, 6.77, 23.18], [1.43, 1.65, 49.39], [3.0, 4.15, 48.4], [4.15, 0.42, 47.75], [4.15, 2.91, 47.75], [5.3, 1.66, 47.1], [1.12, 4.17, 46.05], [4.26, 1.62, 44.17], [0.15, 4.15, 43.22], [1.24, 0.42, 42.48], [1.24, 2.91, 42.48], [2.33, 1.67, 41.74], [3.97, 4.2, 40.8], [1.31, 1.62, 38.9], [2.94, 4.15, 37.95], [4.04, 0.42, 37.21], [4.04, 2.91, 37.21], [5.13, 1.67, 36.47], [1.01, 4.2, 35.53], [4.1, 1.62, 33.63], [5.74, 4.15, 32.68], [1.08, 0.42, 31.94], [1.08, 2.91, 31.94], [2.18, 1.67, 31.2], [3.81, 4.2, 30.26], [1.15, 1.76, 28.4], [2.82, 4.26, 27.4], [3.91, 0.49, 26.7], [3.87, 2.99, 26.67], [4.93, 1.74, 25.88], [0.94, 4.11, 25.08], [1.43, 6.63, 49.39], [3.0, 9.13, 48.4], [4.15, 5.4, 47.75], [4.15, 7.89, 47.75], [5.3, 6.64, 47.1], [1.12, 9.15, 46.05], [4.26, 6.6, 44.17], [0.15, 9.13, 43.22], [1.24, 5.4, 42.48], [1.24, 7.89, 42.48], [2.33, 6.65, 41.74], [3.97, 9.18, 40.8], [1.31, 6.6, 38.9], [2.94, 9.13, 37.95], [4.04, 5.4, 37.21], [4.04, 7.89, 37.21], [5.13, 6.65, 36.47], [1.01, 9.18, 35.53], [4.1, 6.6, 33.63], [5.74, 9.13, 32.68], [1.08, 5.4, 31.94], [1.08, 7.89, 31.94], [2.18, 6.65, 31.2], [3.81, 9.18, 30.26], [1.2, 6.69, 28.35], [2.9, 9.17, 27.48], [3.94, 5.48, 26.64], [3.98, 7.95, 26.68], [5.06, 6.71, 25.89], [0.99, 9.27, 25.24]], "largest_force_eV_per_A": 0.018}, "notes_on_the_results": {"warnings": ["The calculated cell of CsCuO differs in shape from its measured one by over 5%, so the fit and the strains may not be the real crystal's."]}, "run_times": ["structure search with the learned potential PET-MAD and D3 (84 atoms): 191 s on 16 vCPUs (AMD EPYC).", "r²SCAN+rVV10 potentials and edges of a bulk crystal in our DFT code, 2 runs (3 to 6 atoms): 5 to 7 s each on 16 vCPUs (AMD EPYC).", "HSE06 band edges of a bulk crystal in our DFT code, 2 runs (3 to 6 atoms): 6 to 8 s each on 16 vCPUs (AMD EPYC).", "r²SCAN+rVV10 relaxation of a slab in our DFT code, 3 runs (24 to 84 atoms): 29 to 123 s each on 16 vCPUs (AMD EPYC).", "r²SCAN+rVV10 single point of a slab in our DFT code, 3 runs (24 to 84 atoms): 18 to 74 s each on 16 vCPUs (AMD EPYC)."]}